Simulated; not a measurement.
{"formula": "Er2NiSn6", "space_group": "Cmmm", "property": "orbital make-up of the electronic states", "method": {"name": "r²SCAN, with Löwdin's projections of the states", "program": "our DFT code", "known_error": "In our tests on 61 crystals, our DFT code and VASP agreed within 0.05 eV on a centre and 1 point on a share nine times in ten, but another choice of orbitals often changes a share by 10 to 60% of itself, and typically moves a centre by 0.1 eV, or by 0.3 for an early metal's d and 0.7 for a metal's p."}, "notes": ["Our DFT code projects the states on free atoms' orbitals, made orthogonal by Löwdin's method, and our own script averages over energy, so counts and shares are approximate.", "A shell's centre is the mean energy of the middle 80% of its filled states, over all its element's atoms, and its marks are the means around their 10% and 90% points. Its count includes its share of the bonds, so a formally empty shell has one too.", "Energies are from the Fermi level, and states are counted down to −12 eV, or −17 for Er 5d, Sn 5s and Sn 5p. A shell may have gaps between its marks, so its centre is a mean and needn't be a level. Weight in a distant band can pull a mark far out, and the centre too.", "Densities of states are of both spins, and are converged to about 5%, except beside narrow peaks and in dips. Those at the Fermi level are averaged over about 0.1 eV, so beside a steep edge they take in its tail.", "The rest of the states lies in shells that aren't named, such as most elements' outer s, or in no orbital, as between the atoms. Most metals' empty p shells aren't projected on, so their neighbours' counts and shares take in part of that weight.", "The d shell of Er is wide enough to take in part of the neighbours' states, so its weight in the filled states and at the Fermi level can be too high.", "These states are calculated without spin–orbit coupling, which would split Sn 5p.", "The remaining notes are on the crystal's structure and ground state.", "Er is calculated as trivalent, with its 4f electrons held in the core, so their moment and levels are left out. Its PAW file is pslibrary's, regenerated with an added f projector that was set by agreement with VASP.", "The ground state's values with spin–orbit coupling are our DFT code's without it, plus the changes that VASP finds in r²SCAN, since our DFT code can't add it with our PAW files that hold 4f electrons in the core."], "values": {"filled_shells": {"Er 5d": {"electrons_per_atom": 2.3, "centre_eV": -2.35, "lower_mark_eV": -7.2, "upper_mark_eV": -0.5}, "Ni 3d": {"electrons_per_atom": 8.9, "centre_eV": -2.12, "lower_mark_eV": -3.4, "upper_mark_eV": -1.2}, "Sn 5s": {"electrons_per_atom": 1.4, "centre_eV": -7.45, "lower_mark_eV": -10.1, "upper_mark_eV": -3.0}, "Sn 5p": {"electrons_per_atom": 2.7, "centre_eV": -3.12, "lower_mark_eV": -7.7, "upper_mark_eV": -0.8}}, "states_at_the_fermi_level_per_eV_per_atom": 0.31, "mean_states_per_eV_per_atom_in_ranges_from_the_fermi_level": {"−1.5 to 0 eV": 0.54, "−0.3 to 0 eV": 0.35, "0 to 0.3 eV": 0.31, "0 to 1.5 eV": 0.37}, "shares_at_the_fermi_level_percent": {"Sn 5p": 49, "Er 5d": 32, "Ni 3d": 9, "Sn 5s": 7, "the rest": 4}, "states_at_the_fermi_level_per_eV_per_atom_of_its_element": {"Er 5d": 0.44, "Ni 3d": 0.24, "Sn 5s": 0.032, "Sn 5p": 0.23}}, "structure": {"cell": {"a": 4.311, "b": 22.658, "c": 4.369}, "sites": [["Er", "4i", 0, 0.1761, 0], ["Ni", "2c", 0.5, 0, 0.5], ["Sn", "4i", 0, 0.4312, 0], ["Sn", "4j", 0, 0.0696, 0.5], ["Sn", "4j", 0, 0.294, 0.5]], "relaxed_in": "r²SCAN", "starting_structure": "a calculated one from the Materials Project"}, "ground_state": {"method": "r²SCAN", "program": "our DFT code", "energy_above_hull_meV_per_atom": 0, "magnetic_order_without_4f_moments": "none"}, "notes_on_the_results": {"notes": ["Within 1.5 eV of the Fermi level the density of states, per eV and atom and averaged over about 0.1 eV, is highest (0.92) at the lower end of that range. Within 1.5 eV of the Fermi level it is lowest (0.27) at +0.70 eV."]}, "run_times": {"this_property": ["Our DFT code, r²SCAN single point with density of states (9 atoms, 648 k-points, 3,840-point k-mesh for the density of states): 53 s on 16 vCPUs (AMD EPYC)."]}}